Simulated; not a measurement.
{"formula": "CaMg2In8", "space_group": "C2/m", "property": "electric field gradients and quadrupole couplings", "method": {"name": "r²SCAN", "program": "dft", "known_error": "In our tests on 74 crystals, 83 quadrupole couplings of various elements lay typically 10% from the measured ones, and within 25% four times in five, though small ones can be far off."}, "notes": ["The gradients are for atoms at rest. Vzz is the tensor's principal value of largest size. A coupling is the size of eQVzz/h, for the isotope's tabulated quadrupole moment Q (Stone, IAEA, INDC(NDS)-0833, 2021). A site's number counts its element's sites in the structure's order.", "Spin–orbit coupling is left out, which can move the gradients at and beside In. In our tests it moved some heavy elements' by next to nothing, and Bi's in Bi₂Se₃ by over half."], "caution": "Some of these results are doubtful; see the notes after them.", "values": {"sites": {"Ca": {"Vzz_1e21_V_per_m2": 0.19, "asymmetry": 0.25, "isotope": "43Ca", "quadrupole_coupling_size_MHz": 0.19, "highest_NQR_line_MHz": 0.04}, "Mg": {"Vzz_1e21_V_per_m2": 0.18, "asymmetry": 0.21, "isotope": "25Mg", "quadrupole_coupling_size_MHz": 0.867, "highest_NQR_line_MHz": 0.258}, "In1": {"Vzz_1e21_V_per_m2": 3.69, "asymmetry": 0.26, "Vzz_axis": "at 74° to its shortest bond (to Mg)", "isotope": "115In", "quadrupole_coupling_size_MHz": 68.8, "highest_NQR_line_MHz": 11.4}, "In2": {"Vzz_1e21_V_per_m2": -2.67, "asymmetry": 0.45, "Vzz_axis": "along its bonds to Ca and In", "isotope": "115In", "quadrupole_coupling_size_MHz": 49.8, "highest_NQR_line_MHz": 8.17}, "In3": {"Vzz_1e21_V_per_m2": 7.28, "asymmetry": 0.32, "Vzz_axis": "at 81° to its shortest bond (to Mg)", "isotope": "115In", "quadrupole_coupling_size_MHz": 136, "highest_NQR_line_MHz": 22.5}, "In4": {"Vzz_1e21_V_per_m2": 4.42, "asymmetry": 0.96, "Vzz_axis": "at 38° to its shortest bond (to In)", "isotope": "115In", "quadrupole_coupling_size_MHz": 82.5, "highest_NQR_line_MHz": 12.7}}}, "structure": {"cell": {"a": 17.078, "b": 4.563, "c": 7.406, "beta": 107.96}, "sites": [["Ca", "2a", 0, 0, 0], ["Mg", "4i", 0.2707, 0, 0.3584], ["In", "4i", 0.0978, 0, 0.4677], ["In", "4i", 0.1844, 0, 0.9157], ["In", "4i", 0.3549, 0, 0.8036], ["In", "4i", 0.4511, 0, 0.2773]], "relaxed_in": "r²SCAN", "starting_structure": "a calculated one from the Alexandria database"}, "ground_state": {"method": "r²SCAN", "program": "dft", "energy_above_hull_meV_per_atom": 43, "magnetic_order": "none"}, "notes_on_the_results": {"notes": ["At In4, a coarser mesh of k-points changes the gradient by 5%.", "By Löwdin's projections, In1's p orbital along the axis of Vzz holds 0.66 electrons, and the two across it 0.71 each on average; In3's p orbital along the axis of Vzz holds 0.60 electrons, and the two across it 0.81 each on average; In4's p orbital along the axis of Vzz holds 0.59 electrons, and the two across it 0.67 each on average. These counts move charge from anions to cations, so they compare only between sites with like neighbours, and to about 0.03 electron. In our tests such counts followed large changes of a gradient, but not always those of about 10%.", "At Ca and Mg, a coarser mesh of k-points may change the gradient by up to a quarter, or by 0.04 × 10²¹ V/m² where it is small.", "Where the asymmetry is near 1, Vzz's sign and axis say little."]}, "run_times": {"this_property": ["r²SCAN single point with electric field gradients, 2 runs (11 atoms): 17 s (405 k-points) and 26 s (768 k-points) on 16 vCPUs (AMD EPYC).", "r²SCAN single point (11 atoms, 405 k-points): 18 s on 16 vCPUs (AMD EPYC).", "Together these used 16 vCPU-minutes."]}}